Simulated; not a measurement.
{"formula": "LaNiPdSnSb", "space_group": "P4/nmm", "property": "Mössbauer parameters", "of": {"nucleus": "121Sb"}, "method": {"name": "r²SCAN", "program": "dft", "known_error": "In our tests its isomer shifts missed 16 measured ones by 0.5 mm/s on average, and its quadrupole couplings missed 83 measured ones of various elements, three of them Sb's, by 10% in the median."}, "notes": ["The parameters are for atoms at rest. Velocities are for the γ ray of 37.13 keV. The coupling is eQVzz, for the ground level's tabulated quadrupole moment Q of −543 mb (Stone, IAEA, INDC(NDS)-0833, 2021).", "The isomer shift is against InSb, from the density at the nucleus by a straight line that is fitted to the measured shifts of 16 sites. In our tests that line put InSb itself at +0.47 mm/s, and not at zero. How well it ranks similar crystals hasn't been tested.", "Spin–orbit coupling is left out, which can move the gradients at and beside Sn and Sb. In our tests it moved some heavy elements' by next to nothing, and Bi's in Bi₂Se₃ by over half."], "structure": {"origin_choice": 2, "cell": {"a": 4.45, "c": 10.837}, "sites": [["La", "2c", 0.25, 0.25, 0.2285], ["Ni", "2a", 0.75, 0.25, 0], ["Pd", "2c", 0.25, 0.25, 0.6416], ["Sn", "2b", 0.75, 0.25, 0.5], ["Sb", "2c", 0.25, 0.25, 0.8851]], "relaxed_in": "r²SCAN", "starting_structure": "a calculated one from the Open Quantum Materials Database"}, "values": {"sites": {"Sb": {"isomer_shift_mm_per_s": 2.17, "quadrupole_coupling_mm_per_s": -1.98, "Vzz_1e21_V_per_m2": 4.53, "asymmetry": 0, "Vzz_axis": "along c (towards a neighbouring Pd)"}}}, "ground_state": {"method": "r²SCAN", "program": "dft", "energy_above_hull_meV_per_atom": 21, "magnetic_order": "none"}, "notes_on_the_results": {"notes": ["By Löwdin's projections, Sb's valence shell holds 1.53 s and 3.74 p electrons, of which the p orbital along the axis of Vzz holds 1.22 electrons, and the two across it 1.26 each on average. These counts move charge from anions to cations, so they compare only between sites with like neighbours, and to about 0.03 electron. In our tests an imbalance of under 0.2 electron followed the gradient poorly. In a few test crystals an s electron was worth about −19 mm/s of shift, and a p electron +1."]}, "run_times": {"this_property": ["r²SCAN single point with electric field gradients (10 atoms, 1,960 k-points): 29 s on 16 vCPUs (AMD EPYC).", "r²SCAN single point with electric field gradients (10 atoms, 800 k-points): 43 s on 4 vCPUs (AMD EPYC).", "r²SCAN single point (10 atoms, 384 k-points): 37 s on 4 vCPUs (AMD EPYC).", "Together these used 13 vCPU-minutes."]}}